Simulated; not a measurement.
{"formula": "Rb3CdB5O10", "space_group": "P2_1/c", "property": "Bader charges", "method": {"name": "r²SCAN, with Bader's analysis of the density", "program": "our DFT code", "known_error": "In our tests on over 100 crystals, our DFT code's and VASP's mean charges of an element differed by 0.01 e in the median, and by about 0.3 e at most, in perchlorates, where our DFT code's match a calculation with all the electrons."}, "notes": ["Sites are numbered by element in the order of the structure's list, and are given only where an element's atoms differ by 0.05 e or more.", "A Bader charge is not an oxidation state: in a salt it's usually smaller, and in an alloy it also counts how the atoms share the space.", "Our own script averages the atoms' charges, and gives any maximum of the density on a bond between two like atoms of a non-metal or metalloid to those atoms.", "The remaining notes are on the crystal's structure and ground state.", "The gap in r²SCAN is typically 20 to 30% too narrow, by our tests."], "values": {"mean_charges_e": {"Rb": 0.88, "Cd": 1.32, "B": 2.41, "O": -1.6}, "charges_of_unlike_sites_e": {"O1": -1.57, "O2": -1.65, "O3": -1.65, "O4": -1.54, "O5": -1.54, "O6": -1.64, "O7": -1.52, "O8": -1.64, "O9": -1.64, "O10": -1.64}, "mean_basin_volumes_Å3": {"Rb": 26.6, "Cd": 17.6, "B": 1.7, "O": 17.4}}, "structure": {"cell": {"a": 7.958, "b": 20.168, "c": 8.374, "beta": 121.59}, "sites": [["Rb", "4e", 0.1649, 0.079, 0.0111], ["Rb", "4e", 0.185, 0.0634, 0.4716], ["Rb", "4e", 0.2183, 0.7456, 0.202], ["Cd", "4e", 0.3335, 0.6068, 0.0076], ["B", "4e", 0.1101, 0.1904, 0.7121], ["B", "4e", 0.3173, 0.5801, 0.3575], ["B", "4e", 0.3204, 0.5772, 0.6535], ["B", "4e", 0.35, 0.2183, 0.3303], ["B", "4e", 0.4725, 0.1627, 0.8854], ["O", "4e", 0.0762, 0.671, 0.8655], ["O", "4e", 0.1534, 0.2413, 0.2331], ["O", "4e", 0.2511, 0.553, 0.471], ["O", "4e", 0.2518, 0.5541, 0.1875], ["O", "4e", 0.2707, 0.5449, 0.7633], ["O", "4e", 0.2626, 0.1457, 0.7753], ["O", "4e", 0.3805, 0.1528, 0.3474], ["O", "4e", 0.4305, 0.6345, 0.7088], ["O", "4e", 0.4424, 0.6337, 0.4257], ["O", "4e", 0.5005, 0.7351, 0.5982]], "relaxed_in": "r²SCAN", "starting_structure": "a calculated one from the Materials Project"}, "ground_state": {"method": "r²SCAN", "program": "our DFT code", "energy_above_hull_meV_per_atom": 0, "magnetic_order": "none"}, "notes_on_the_results": {"notes": ["The basins leave out 2% of the cell, where the density is under 0.001 electrons per bohr³."]}, "run_times": {"this_property": ["Our DFT code, r²SCAN single point with Bader charges (76 atoms, 48 k-points): 80 s on 16 vCPUs (AMD EPYC)."]}}